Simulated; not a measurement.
{"formula": "CuIr2O6", "space_group": "P321", "property": "plasma frequency and Fermi velocity", "method": {"name": "r²SCAN+U (U = 3 eV on Cu)", "program": "The DFT code and BoltzTraP2 26.3.1", "known_error": "In our tests on 28 metals, its plasma frequencies missed the measured ones by 13% in the median and were mostly too high, most of all in the magnets Fe and FeSn, at 1.7 and 2.6 times the measured."}, "notes": ["BoltzTraP2 interpolated the bands from 178 irreducible k-points. The sums over the Fermi surface are at 300 K, without spin–orbit coupling. The plasma frequency is Drude's, unscreened. All electrons are taken to have one mean free path λ, which isn't calculated. Correlations that make electrons heavier are left out.", "These figures depend on the U, and this method can leave a real Mott insulator metallic.", "These are the figures of the magnetic order that is given, and can change much with that order.", "The remaining notes are on the crystal's structure and ground state.", "The magnetic orders were compared without spin–orbit coupling, which is strong on Ir, and can change which is lowest.", "r²SCAN+U can choose the wrong magnetic order, or give one to a crystal that really has none."], "caution": "The crystal's structure or ground state is in some doubt; see the notes after the results.", "structure": {"cell": {"a": 8.596, "c": 4.263}, "sites": [["Cu", "1a", 0, 0, 0], ["Cu", "2d", "1/3", "2/3", 0.4969], ["Ir", "3e", 0.3462, 0, 0], ["Ir", "3f", 0.6798, 0, 0.5], ["O", "6g", 0.1051, 0.2234, 0.2415], ["O", "6g", 0.11, 0.5688, 0.25], ["O", "6g", 0.215, 0.4424, 0.7416]], "relaxed_in": "r²SCAN+U (U = 3 eV on Cu)", "starting_structure": "a calculated one from the Alexandria database"}, "values": {"plasma_frequency_eV": 1.58, "rms_fermi_velocity_1e5_m_per_s": 1.28, "resistivity_times_mean_free_path_1e-16_ohm_m2": 28.7, "lowest_plasma_frequency_eV": 1.27, "highest_plasma_frequency_eV": 2.06, "resistivity_times_mean_free_path_along_best_axis_1e-16_ohm_m2": 17.5, "resistivity_times_mean_free_path_along_worst_axis_1e-16_ohm_m2": 42.0, "spin_polarisation_of_current_percent": -24}, "ground_state": {"method": "r²SCAN+U", "program": "dft", "energy_above_hull_meV_per_atom": 71, "magnetic_order": "ferrimagnetic", "kind_of_order_is_decided_in_this_method": false}, "notes_on_the_results": {"notes": ["The plasma frequency is 1.27 eV in the ab plane and 2.06 along c, with a root mean square of 1.58.", "The resistivity times λ is 42.0 × 10⁻¹⁶ Ω m² in the ab plane and 17.5 along c, with a harmonic mean of 28.7.", "The mean plasma frequency is 0.98 eV for the majority spin and 1.24 eV for the minority spin, which add in squares. In these sums the two spins have 0.36 and 0.22 states per eV and atom, with root-mean-square velocities of 1.01 and 1.63 × 10⁵ m/s. With one relaxation time, the current's spin polarisation is 24%, in favour of the minority spin.", "The remaining notes are on the crystal's structure and ground state.", "The crystal lies 71 meV per atom above another structure of this formula, one built by analogy with a form of CuSb₂O₆, in space group P4_2/mnm.", "The magnetic order is undecided, since the lowest states are too close to rank with confidence.", "In its magnetic order, a distortion shifts atoms by up to 0.01 Å, which is averaged out in the structure that is given.", "The crystal comes out as a metal with its U, which suits insulators: a U favours moments, and an order of charges or orbitals that would open a gap can be missed."]}, "run_times": {"this_property": ["r²SCAN+U single point with band energies, 3 runs (27 atoms, 576 k-points, spin-polarised): from 97 s (bands at 55 k-points) to 3.6 min (bands at 320 k-points) on 16 vCPUs (AMD EPYC), summing to 7.3 min.", "BoltzTraP2, band interpolation and Boltzmann transport, 2 runs (27 atoms, 20 bands): 6 s (55 irreducible k-points) and 6 s (178 irreducible k-points) on 4 vCPUs (AMD EPYC).", "Together these used 2.0 vCPU-hours."]}}